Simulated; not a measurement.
{"title": "On SnF₄(001), one Sn atom takes 4 NMe₂ in exchange for the surface's halide", "sort": "ligand exchange", "process": "A model of a step in thermal atomic layer etching. Materials and reagents are varied systematically, so this pair needn't be a known or workable etch.", "surface": "SnF₄(001). The reacting atom is one of the top Sn atoms, chosen for its low coordination. It starts with 6 F as neighbours, of which 2 F are terminal.", "notation": "Each energy is that of its equation's right side less the left, so it's negative where energy is released. What isn't in square brackets is a gas. NMe₂ is dimethylamide.", "series": [{"series": "On fluorides and fluorinated surfaces, a metal atom takes 4 NMe₂ in exchange for the surface's halide", "what_changes": "the surface", "here": "SnF₄(001)"}, {"series": "On SnF₄(001), one Sn atom takes 4 of an anionic ligand in exchange for the surface's halide", "what_changes": "the ligand", "here": "NMe₂"}, {"series": "On SnF₄(001), one Sn atom takes one NMe₂ after another", "what_changes": "their number", "here": 4}, {"series": "On fluorides and fluorinated surfaces, a metal atom takes as many NMe₂ as its valence", "what_changes": "the surface", "here": "SnF₄(001)"}], "method": {"slab": "The slab was cut from the crystal, at r²SCAN+rVV10's lattice, as a stoichiometric and nonpolar one whose ending the learned potential PET-MAD chose. Both its sides were relaxed in r²SCAN+rVV10 before its lowest atoms were held. For this record DFT relaxed all but the 40 held atoms of the slab's 150 (Sn₃₀F₁₂₀), in a periodic cell of 12.84 by 12.84 Å at 90° (1.65 nm²) that is 30 Å high.", "dft": "Plane-wave PAW DFT in our DFT code, with a cutoff of 570 eV (around which the plane waves fade out), the Γ point alone, Gaussian smearing of 0.02 eV and a dipole correction. Each gas is one molecule in a box, at the same cutoff. Structures were converged on r²SCAN+rVV10's own forces, to 0.03 eV/Å unless a doubt says otherwise, by our optimiser, in which a learned potential only chooses the next point. Each energy is then a single point with a search for lower electronic states, magnetic ones included. The values in HSE06-D3(BJ), rev-vdW-DF2, RPBE and ωB97M-V are such single points on r²SCAN+rVV10's structures, and not those methods' own minima or saddles. RPBE has no dispersion term, so can put a state that dispersion binds, as it does a large adsorbed molecule, far too high.", "search": "Each changed surface was searched with the potential PET-MAD-S 1.6, learned from r²SCAN without spin, with D3(BJ) added, in 480 to 576 relaxations from random starts, short hot dynamics, ligands placed anew and hops of anions. Only forms in which every ligand is whole and bonded to the reacting atom, and no other metal atom has moved by over 1.6 Å, were counted. Those counts include a deeper search, from new starts and with more moves of anions, for the surface with 3 NMe₂ on its Sn atom and 3 F fewer, the surface with 4 NMe₂ on its Sn atom and 4 F fewer and the surface without its Sn atom and 4 F. The vacancy was also searched without the limit on moves, which gained 0.1 eV at most. Molecules' shapes and spins were searched with the learned potential OrbMol-v2. DFT relaxed the lowest one or few of each, and its own lowest is given. A lower form may exist.", "crystal": "The bulk crystal is SnF₄ in the space group I4/mmm, relaxed in r²SCAN+rVV10, with a 6×6×7 mesh of k-points."}, "known_errors": ["This sort missed our check against the temperatures at which chlorosilanes and TiCl₄ begin to etch fluoride powders, which tests only an order. Over 17 cases, the energy of an atom's whole removal from one flat face in r²SCAN+rVV10 put 28 of 38 like pairs (74%) in the measured order, where the mark was 75% and chance gives 50%. Those cases rest on seven slabs, and no other ligand or sort of surface was tested.", "A search with twice the effort and another seed led DFT to a form of one of the changed surfaces over 0.1 eV lower in 11 of 46 repeated cases (by up to 1.33 eV). Those repeats were made without any deeper search. On halides, slabs with 1.5 to 2.1 times the atoms changed 12 cases' energies by 0.076 eV on average (2.1% of their mean size), and by at most 0.22. VASP, on the same structures and where it found the same total moments, changed 26 cases' energies by 0.035 eV on average (1.3% of their mean size), and by at most 0.18. A finer k-mesh changed 24 cases' energies by 0.007 eV on average (0.2% of their mean size), and by at most 0.08.", "With two or more ligands on the atom, one search alone can miss a far lower form. ", "Molecules and crystals passed our check of the changes between like cases, against measured or tabulated enthalpies, which include the vibrations that these energies lack. r²SCAN+rVV10's mean errors, with their shares of the enthalpies' mean size, were 0.17 eV (5%) for 19 sublimations of halides, 0.10 eV (9%) for 13 gaseous dimers and adducts, 0.31 eV (33%) for 9 gas reactions that each exchange two to four F for Cl (half of it from InF₃ alone) and 0.33 eV (35%) for 4 reactions that form gaseous acetylacetonates. In the first two groups its values mostly lie above the enthalpies. On r²SCAN+rVV10's structures the four shares were 4, 8, 50 and 52% in HSE06-D3(BJ); 11, 10, 39 and 46% in rev-vdW-DF2; 43, 42, 41 and 53% in RPBE; 4, 5, 35 and 24% in ωB97M-V.", "Energies are electronic ones, extrapolated to no smearing, with no zero-point, thermal or entropy terms and no spin–orbit coupling. They hold for this slab and coverage, and the slab's size wasn't varied for this case.", "These are differences between minima. No barrier was calculated, nor any decomposition of the ligands, and each gas is the one written molecule, though some would condense or form larger ones."], "values": [{"quantity": "energy to take up the last ligand from its acid", "definition": "[the surface with 3 NMe₂ on its Sn atom and 3 F fewer] + HNMe₂ → [the surface with 4 NMe₂ on its Sn atom and 4 F fewer] + HF", "eV": {"r²SCAN+rVV10": 0.82, "HSE06-D3(BJ)": 0.51, "rev-vdW-DF2": 0.75, "RPBE": 1.18}, "agreement": "The 3 methods with dispersion agree on the sign, and span 0.31 eV, or 38% of r²SCAN+rVV10's value. RPBE, without dispersion, has the same sign as r²SCAN+rVV10."}, {"quantity": "energy for the atom to leave with its ligands", "definition": "[the surface with 4 NMe₂ on its Sn atom and 4 F fewer] → [the surface without its Sn atom and 4 F] + Sn(NMe₂)₄", "eV": {"r²SCAN+rVV10": 4.65, "HSE06-D3(BJ)": 4.19, "rev-vdW-DF2": 3.99, "RPBE": 1.18}, "agreement": "The 3 methods with dispersion agree on the sign, and span 0.66 eV, or 14% of r²SCAN+rVV10's value. RPBE, without dispersion, has the same sign as r²SCAN+rVV10."}, {"quantity": "energy for the atom to leave as its plain halide", "definition": "[the starting surface] → [the surface without its Sn atom and 4 F] + SnF₄", "eV": {"r²SCAN+rVV10": 4.56, "HSE06-D3(BJ)": 4.04, "rev-vdW-DF2": 3.28, "RPBE": 1.47, "ωB97M-V": 4.3}, "agreement": "The 4 methods with dispersion agree on the sign, and span 1.28 eV, or 28% of r²SCAN+rVV10's value. RPBE, without dispersion, has the same sign as r²SCAN+rVV10."}, {"quantity": "energy of the whole removal from this site", "definition": "[the starting surface] + 4 HNMe₂ → [the surface without its Sn atom and 4 F] + Sn(NMe₂)₄ + 4 HF", "eV": {"r²SCAN+rVV10": 6.94, "HSE06-D3(BJ)": 6.07, "rev-vdW-DF2": 5.4, "RPBE": 4.42, "ωB97M-V": 6.43}, "agreement": "The 4 methods with dispersion agree on the sign, and span 1.54 eV, or 22% of r²SCAN+rVV10's value. RPBE, without dispersion, has the same sign as r²SCAN+rVV10."}, {"quantity": "energy of the whole removal from the bulk crystal", "definition": "[one Sn atom's share of the bulk crystal] + 4 HNMe₂ → Sn(NMe₂)₄ + 4 HF", "eV": {"r²SCAN+rVV10": 4.51, "HSE06-D3(BJ)": 3.77, "rev-vdW-DF2": 3.59, "RPBE": 3.24, "ωB97M-V": 4.09}, "agreement": "The 4 methods with dispersion agree on the sign, and span 0.92 eV, or 20% of r²SCAN+rVV10's value. RPBE, without dispersion, has the same sign as r²SCAN+rVV10."}, {"quantity": "energy to take up the last ligand from another reagent", "definition": "[the surface with 3 NMe₂ on its Sn atom and 3 F fewer] + Ga(NMe₂)₃ → [the surface with 4 NMe₂ on its Sn atom and 4 F fewer] + GaF(NMe₂)₂", "eV": {"r²SCAN+rVV10": 0.08, "HSE06-D3(BJ)": -0.17, "rev-vdW-DF2": 0.05, "RPBE": 0.27}, "agreement": "The 3 methods with dispersion disagree on the sign, and span 0.25 eV. RPBE, without dispersion, has the same sign as r²SCAN+rVV10."}, {"quantity": "energy of the whole removal from this site by that reagent", "definition": "[the starting surface] + 4 Ga(NMe₂)₃ → [the surface without its Sn atom and 4 F] + Sn(NMe₂)₄ + 4 GaF(NMe₂)₂", "eV": {"r²SCAN+rVV10": 4.0, "HSE06-D3(BJ)": 3.34, "rev-vdW-DF2": 2.63, "RPBE": 0.77, "ωB97M-V": 3.63}, "agreement": "The 4 methods with dispersion agree on the sign, and span 1.37 eV, or 34% of r²SCAN+rVV10's value. RPBE, without dispersion, has the same sign as r²SCAN+rVV10."}], "notes": ["In the search for the surface with 3 NMe₂ on its Sn atom and 3 F fewer, the learned potential met a form 1.93 eV below its own lowest, in which a ligand broke up or bonded to another atom than a metal's, and which DFT didn't calculate. That form was passed over, so the state may be metastable.", "With 3 NMe₂, the Sn atom has moved 2.1 Å from its site, and is already partly removed.", "In the search for the surface with 4 NMe₂ on its Sn atom and 4 F fewer, the learned potential met a form 0.96 eV below its own lowest, in which a ligand broke up or bonded to another atom than a metal's, and which DFT didn't calculate. That form was passed over, so the state may be metastable.", "With 4 NMe₂, the Sn atom has moved 3.3 Å from its site, and is already partly removed."], "states": {"about": "All of these are r²SCAN+rVV10's, unless a key names another method. An atom's number is its place in the cell, and a bonded neighbour is any atom within about 1.3 times the sum of the covalent radii. A slab's gap and edges are those of the whole thin slab at its k-points, surface states and underside included, so they aren't the material's own. Where a molecule has no bound empty level, its LUMO is a state of its box. The dipole is the whole cell's, and is positive where its positive end is on top. Numbers differ from state to state. Positions are those of the reacting atom, its ligands and their bonded neighbours, or of the atoms around a vacancy, with the vacuum along +z.", "each": [{"state": "the starting surface", "formula": "Sn₃₀F₁₂₀", "bonded_neighbours_Å": {"Sn13": "F79 1.87, F80 1.89, F78 2.03, F83 2.03, F117 2.03, F92 2.03"}, "bonds_that_tie_it_to_the_surface_Å": {"Sn13": [2.03, 2.03, 2.03, 2.03]}, "bader_charges_e": {"Sn13": 2.87}, "gap_eV": {"r²SCAN+rVV10": 4.47, "HSE06-D3(BJ)": 5.94}, "band_edges_from_the_vacuum_eV": {"r²SCAN+rVV10": {"highest_filled": -11.32, "lowest_empty": -6.85}, "HSE06-D3(BJ)": {"highest_filled": -12.55, "lowest_empty": -6.61}}, "dipole_e_Å": 0.0, "positions_Å": "Sn13 6.42 0.00 15.54; F78 7.06 1.93 15.56; F79 6.42 0.00 17.41; F80 6.42 0.00 13.65; F83 8.35 -0.64 15.56; F92 5.78 -1.93 15.56; F117 4.49 0.64 15.56"}, {"state": "the surface with 3 NMe₂ on its Sn atom and 3 F fewer", "formula": "Sn₃₀C₆H₁₈N₃F₁₁₇", "other_starts_relaxed_by_dft_lie_higher_by_eV": [0.1, 0.2, 0.34, 0.43, 0.44, 0.44], "bonded_neighbours_Å": {"Sn13": "F91 2.02, F79 2.06, F78 2.08, N157 2.02, N148 2.38, N166 2.38"}, "bonds_that_tie_it_to_the_surface_Å": {"Sn13": [2.02, 2.06, 2.08]}, "ligands'_bonds_to_metal_atoms_Å": ["NMe₂: N148–Sn13 2.38, N148–Sn22 2.13", "NMe₂: N157–Sn13 2.02", "NMe₂: N166–Sn13 2.38, N166–Sn16 2.13"], "rise_from_its_starting_place_Å": 1.43, "bader_charges_e": {"Sn13": 2.38, "N148": -1.19, "N157": -1.17, "N166": -1.19, "sum over the ligands": -0.92}, "gap_eV": {"r²SCAN+rVV10": 1.53, "HSE06-D3(BJ)": 2.47}, "dipole_e_Å": 2.06}, {"state": "the surface with 4 NMe₂ on its Sn atom and 4 F fewer", "formula": "Sn₃₀C₈H₂₄N₄F₁₁₆", "other_starts_relaxed_by_dft_lie_higher_by_eV": [0.16, 0.19, 0.34, 0.41], "bonded_neighbours_Å": {"Sn13": "N165 2.00, N174 2.02, N156 2.28, N147 2.35, F80 2.25"}, "bonds_that_tie_it_to_the_surface_Å": {"Sn13": [2.25]}, "ligands'_bonds_to_metal_atoms_Å": ["NMe₂: N147–Sn4 2.11, N147–Sn13 2.35", "NMe₂: N156–Sn13 2.28, N156–Sn16 2.16", "NMe₂: N165–Sn13 2.00", "NMe₂: N174–Sn13 2.02"], "rise_from_its_starting_place_Å": 2.42, "bader_charges_e": {"Sn13": 2.12, "N147": -1.2, "N156": -1.2, "N165": -1.26, "N174": -1.22, "sum over the ligands": -1.4}, "gap_eV": {"r²SCAN+rVV10": 0.77, "HSE06-D3(BJ)": 1.66}, "band_edges_from_the_vacuum_eV": {"r²SCAN+rVV10": {"highest_filled": -5.68, "lowest_empty": -4.91}, "HSE06-D3(BJ)": {"highest_filled": -6.34, "lowest_empty": -4.68}}, "dipole_e_Å": 1.72, "positions_Å": "Sn4 10.29 -1.38 15.60; Sn13 7.87 -1.78 17.96; Sn16 5.20 -3.92 15.93; F80 8.41 -0.84 15.98; N147 10.20 -1.64 17.70; C148 10.73 -0.43 18.40; C149 10.92 -2.83 18.22; H150 10.25 0.48 18.06; H151 11.81 -0.36 18.24; H152 10.54 -0.54 19.47; H153 10.50 -3.75 17.82; H154 11.98 -2.76 17.99; H155 10.81 -2.84 19.30; N156 5.93 -2.09 16.81; C157 5.83 -1.09 15.70; C158 4.94 -1.69 17.87; H159 6.15 -0.11 16.04; H160 4.79 -1.02 15.40; H161 6.43 -1.41 14.86; H162 3.92 -1.77 17.49; H163 5.11 -0.65 18.12; H164 5.04 -2.33 18.74; N165 7.61 -0.08 18.98; C166 7.74 1.25 18.38; C167 6.75 -0.05 20.15; H168 8.33 1.21 17.47; H169 8.24 1.92 19.09; H170 6.77 1.68 18.13; H171 5.79 0.44 19.94; H172 7.24 0.52 20.95; H173 6.55 -1.06 20.52; N174 7.70 -3.14 19.44; C175 7.29 -4.53 19.36; C176 8.51 -2.90 20.62; H177 6.60 -4.74 20.18; H178 8.15 -5.21 19.44; H179 6.77 -4.75 18.43; H180 9.37 -3.58 20.69; H181 7.90 -3.06 21.51; H182 8.87 -1.87 20.66"}, {"state": "HNMe₂", "formula": "C₂H₇N", "bonded_neighbours_Å": {"H1": "N2 1.01"}, "bader_charges_e": {"H1": 0.34, "N2": -1.03}}, {"state": "HF", "formula": "HF", "bonded_neighbours_Å": {"H1": "F2 0.92"}, "bader_charges_e": {"H1": 0.72, "F2": -0.72}}, {"state": "the surface without its Sn atom and 4 F", "formula": "Sn₂₉F₁₁₆", "other_starts_relaxed_by_dft_lie_higher_by_eV": [0.0, 0.07, 0.16], "bonded_neighbours_Å": {"F82": "Sn4 1.90", "F78": "Sn21 1.90", "F77": "Sn10 1.86", "F79": "Sn20 1.90", "Sn21": "F113 1.88, F78 1.90, F114 1.92, F123 2.08, F112 2.10, F143 2.13", "Sn15": "F92 1.86, F93 1.88, F102 2.00, F124 2.01, F91 2.04", "Sn10": "F77 1.86, F70 1.88, F67 2.00, F68 2.01, F69 2.04", "Sn20": "F105 1.89, F79 1.90, F111 2.02, F75 2.03, F99 2.04, F110 2.04"}, "gap_eV": {"r²SCAN+rVV10": 3.42, "HSE06-D3(BJ)": 4.88}, "dipole_e_Å": 0.05, "positions_Å": "Sn10 7.72 16.62 15.20; Sn15 5.11 9.08 15.18; Sn20 5.14 15.41 11.73; Sn21 2.71 14.12 15.61; F77 7.22 15.30 16.40; F78 4.50 13.52 15.63; F79 5.30 15.49 13.62; F82 8.34 12.18 15.63"}, {"state": "Sn(NMe₂)₄", "formula": "SnC₈H₂₄N₄", "other_starts_relaxed_by_dft_lie_higher_by_eV": [0.06], "bonded_neighbours_Å": {"Sn1": "N29 2.03, N20 2.03, N2 2.03, N11 2.03"}, "bader_charges_e": {"Sn1": 2.14, "N2": -1.24, "N11": -1.23, "N20": -1.24, "N29": -1.24}, "homo_lumo_gap_eV": {"r²SCAN+rVV10": 3.89, "HSE06-D3(BJ)": 4.83}, "positions_Å": "Sn1 9.55 9.87 9.62; N2 9.35 11.54 10.76; C3 9.14 12.81 10.09; C4 8.59 11.44 11.99; H5 9.52 13.64 10.71; H6 8.08 13.02 9.89; H7 9.67 12.84 9.14; H8 8.94 12.19 12.72; H9 8.71 10.46 12.44; H10 7.51 11.62 11.85; N11 10.83 10.45 8.15; C12 11.08 9.52 7.06; C13 12.02 11.18 8.52; H14 11.89 8.81 7.27; H15 11.36 10.07 6.15; H16 10.18 8.94 6.83; H17 12.35 11.82 7.70; H18 12.86 10.51 8.78; H19 11.83 11.82 9.39; N20 7.97 9.08 8.61; C21 7.45 9.81 7.47; C22 6.92 8.43 9.37; H23 6.68 10.55 7.75; H24 6.98 9.12 6.76; H25 8.24 10.34 6.95; H26 6.43 7.66 8.76; H27 6.14 9.14 9.70; H28 7.33 7.95 10.26; N29 10.04 8.43 10.96; C30 10.13 7.06 10.49; C31 11.05 8.73 11.95; H32 9.40 6.87 9.70; H33 9.91 6.36 11.31; H34 11.13 6.80 10.10; H35 11.00 9.78 12.24; H36 12.07 8.52 11.61; H37 10.88 8.12 12.86"}, {"state": "SnF₄", "formula": "SnF₄", "bonded_neighbours_Å": {"Sn1": "F5 1.88, F4 1.88, F2 1.88, F3 1.88"}, "bader_charges_e": {"Sn1": 2.72, "F5": -0.68}}, {"state": "Ga(NMe₂)₃", "formula": "GaC₆H₁₈N₃", "bonded_neighbours_Å": {"Ga1": "N11 1.81, N20 1.81, N2 1.81"}, "bader_charges_e": {"Ga1": 1.65, "N20": -1.27}}, {"state": "GaF(NMe₂)₂", "formula": "GaC₄H₁₂N₂F", "bonded_neighbours_Å": {"Ga1": "F2 1.76, N3 1.79, N12 1.79"}, "bader_charges_e": {"Ga1": 1.75, "F2": -0.75, "N12": -1.28}}]}, "run_times": ["r²SCAN+rVV10 relaxation in our DFT code, with the learned potential PET-MAD choosing the steps, 22 runs (145 to 182 atoms): 55 to 713 s each on 16 vCPUs (AMD EPYC, Intel Xeon).", "r²SCAN+rVV10 single point in our DFT code, with a search for lower electronic states, 22 runs (145 to 182 atoms): 74 to 632 s each on 16 vCPUs (AMD EPYC, AMD EPYC 9755, Intel Xeon).", "search for low forms with the learned potential PET-MAD and D3(BJ), 11 runs (145 to 182 atoms): 1,946 to 8,498 s each on 16 vCPUs (AMD EPYC, Intel Xeon).", "search for low forms with the learned potential PET-MAD and D3(BJ) (150 atoms): 3,029 s on 32 vCPUs (AMD EPYC).", "rev-vdW-DF2 single point in our DFT code, with a search for lower electronic states, 5 runs (145 to 182 atoms): 54 to 321 s each on 16 vCPUs (AMD EPYC, AMD EPYC 9755, Intel Xeon).", "RPBE single point in our DFT code, with a search for lower electronic states, 5 runs (145 to 182 atoms): 41 to 113 s each on 16 vCPUs (AMD EPYC, Intel Xeon 6975P-C).", "HSE06-D3(BJ) single point in our DFT code, with a search for lower electronic states, 2 runs (145 to 150 atoms): 19 to 20 s each on one H200.", "ωB97M-V single point in our DFT code, with a search for lower electronic states, 2 runs (145 to 150 atoms): 34 to 40 s each on one H200.", "HSE06-D3(BJ) single point in our DFT code, with a search for lower electronic states, 2 runs (174 to 182 atoms): 21 to 22 s each on one H100.", "ωB97M-V single point in our DFT code, with a search for lower electronic states (174 atoms): 51 s on one H100.", "search for a molecule's low forms with the learned potential OrbMol-v2, 6 runs (2 to 37 atoms): 13 to 199 s each on 8 vCPUs (AMD EPYC, Intel Xeon).", "r²SCAN+rVV10 relaxation of a molecule in our DFT code, with the learned potential OrbMol-v2 choosing the steps, 7 runs (2 to 37 atoms): 12 to 121 s each on 16 vCPUs (AMD EPYC).", "r²SCAN+rVV10 single point of a molecule in our DFT code, with a search for lower electronic states, 3 runs (2 to 10 atoms): 32 to 39 s each on 8 vCPUs (AMD EPYC).", "rev-vdW-DF2 single point of a molecule in our DFT code, with a search for lower electronic states, 3 runs (2 to 10 atoms): 18 to 26 s each on 8 vCPUs (AMD EPYC).", "RPBE single point of a molecule in our DFT code, with a search for lower electronic states, 3 runs (2 to 10 atoms): 9 to 13 s each on 8 vCPUs (AMD EPYC).", "HSE06-D3(BJ) single point of a molecule in our DFT code, with a search for lower electronic states, 2 runs (2 to 10 atoms): 19 to 29 s each on 8 vCPUs (AMD EPYC).", "ωB97M-V single point of a molecule in our DFT code, with a search for lower electronic states, 2 runs (2 to 10 atoms): 66 to 83 s each on 8 vCPUs (AMD EPYC).", "r²SCAN+rVV10 single point of a molecule in our DFT code, with a search for lower electronic states, 4 runs (20 to 37 atoms): 36 to 145 s each on 16 vCPUs (AMD EPYC, Intel Xeon).", "rev-vdW-DF2 single point of a molecule in our DFT code, with a search for lower electronic states, 3 runs (20 to 37 atoms): 24 to 186 s each on 16 vCPUs (AMD EPYC, Intel Xeon).", "RPBE single point of a molecule in our DFT code, with a search for lower electronic states, 3 runs (20 to 37 atoms): 15 to 45 s each on 16 vCPUs (AMD EPYC, Intel Xeon).", "HSE06-D3(BJ) single point of a molecule in our DFT code, with a search for lower electronic states (37 atoms): 107 s on 16 vCPUs (AMD EPYC).", "ωB97M-V single point of a molecule in our DFT code, with a search for lower electronic states (37 atoms): 747 s on 16 vCPUs (Intel Xeon).", "HSE06-D3(BJ) single point of a molecule in our DFT code, with a search for lower electronic states, 3 runs (5 to 28 atoms): 10 to 15 s each on one H200.", "ωB97M-V single point of a molecule in our DFT code, with a search for lower electronic states, 3 runs (5 to 28 atoms): 13 to 29 s each on one H200.", "HSE06-D3(BJ) single point in our DFT code, with a search for lower electronic states (145 atoms): 587 s on 16 vCPUs (Intel Xeon 6975P-C).", "ωB97M-V single point in our DFT code, with a search for lower electronic states (145 atoms): 1,337 s on 16 vCPUs (AMD EPYC).", "r²SCAN+rVV10 single point of the bulk crystal in our DFT code, with a search for lower electronic states (5 atoms): 7 s on 16 vCPUs (AMD EPYC).", "rev-vdW-DF2 single point of the bulk crystal in our DFT code, with a search for lower electronic states (5 atoms): 5 s on 16 vCPUs (AMD EPYC).", "RPBE single point of the bulk crystal in our DFT code, with a search for lower electronic states (5 atoms): 6 s on 16 vCPUs (AMD EPYC).", "HSE06-D3(BJ) single point of the bulk crystal in our DFT code, with a search for lower electronic states (5 atoms): 16 s on one H200.", "ωB97M-V single point of the bulk crystal in our DFT code, with a search for lower electronic states (5 atoms): 18 s on one H100."]}